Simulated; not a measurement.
{"formula": "Cs2HgPb", "space_group": "Cmcm", "property": "band gap", "method": {"name": "HSE06, without phonons or spin–orbit coupling, but for the values that name the coupling", "program": "dft", "known_error": "In our tests on 27 semiconductors to which it gave under 1 eV, HSE06 missed the measured gap by 0.2 eV on average."}, "notes": ["The change that spin–orbit coupling makes to the gap is from HSE06 made self-consistent with it.", "In our tests on 16 gaps under 4 eV, HSE06 with the coupling was 0.2 eV narrower than measured on average, and it can be 1 eV narrower in an ionic crystal."], "values": {"band_gap_eV": 0.71, "gap_type": "direct", "valence_top_at": "Γ", "conduction_bottom_at": "Γ", "least_direct_gap_eV": 0.71, "band_gap_with_spin_orbit_eV": 0.77, "gap_type_with_spin_orbit": "indirect", "least_direct_gap_with_spin_orbit_eV": 0.82}, "structure": {"cell": {"a": 12.171, "b": 8.558, "c": 7.379}, "sites": [["Cs", "8g", 0.1663, 0.3321, 0.25], ["Hg", "4a", 0, 0, 0], ["Pb", "4c", 0, 0.745, 0.25]], "relaxed_in": "r²SCAN", "starting_structure": "a calculated one from the Open Quantum Materials Database"}, "ground_state": {"method": "r²SCAN", "program": "dft", "energy_above_hull_meV_per_atom": 0, "band_gap_eV": 0.59, "band_gap_with_spin_orbit_eV": 0.65, "magnetic_order": "none"}, "notes_on_the_results": {"notes": ["The coupling changes the ground state's gap by at most a third, and on average narrows its direct gaps by under a third of the least one, so the bands are taken not to be inverted by it."]}, "run_times": {"this_property": ["HSE06 single point with band energies (8 atoms, 60 k-points, bands at 10 k-points): 26 s on 32 vCPUs (AMD EPYC).", "HSE06 single point with band energies (8 atoms, 3×3×3 k-mesh, bands at 10 k-points): 18 s on 16 vCPUs (AMD EPYC).", "HSE06+SOC single point with band energies (8 atoms, 3×3×3 k-mesh, bands at 2 k-points): 80 s on 32 vCPUs (Intel Xeon).", "Together these used 61 vCPU-minutes."]}}